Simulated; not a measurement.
{"formula": "Mg3(PO4)2·8H2O", "space_group": "C2/m", "property": "effective masses", "method": {"name": "r²SCAN+rVV10 without spin–orbit coupling or phonons, as the bare bands' conductivity masses, averaged over each edge's carriers at 300 K", "program": "The DFT code and BoltzTraP2 26.3.1", "known_error": "We have no test on bands as narrow as its holes', whose masses depend strongly on the functional, and whose real carriers often hop as small polarons, while in our tests the electrons' masses of 12 semiconductors were 8% off HSE06's."}, "notes": ["A carrier's mass is the harmonic mean over directions.", "The distance to the next band is the least at one k-point, among the states within 0.1 eV of the edge.", "A density-of-states mass gives the effective density of states at 300 K, and can lie under the conductivity mass where a band isn't parabolic.", "The remaining notes are on the crystal's structure and ground state.", "The gap in r²SCAN+rVV10 is typically 20 to 30% too narrow, by our tests."], "values": {"electron_mass_mₑ": 0.48, "electron_masses_by_direction_mₑ": {"along b": 0.46, "at 13° from [10−1]": 0.49, "at 28° from [101]": 0.51}, "electron_mass_within_layers_mₑ": 0.5, "electron_density_of_states_mass_mₑ": 0.48, "effective_density_of_conduction_states_at_300_K_per_cm3": 8.3e+18, "conduction_bottom_at": "Γ", "distance_to_the_next_conduction_band_eV": 2.44, "hole_mass_mₑ": 14, "hole_masses_by_direction_mₑ": {"along c": 6.8, "normal to the bc plane": 26, "along b": 32}, "hole_mass_within_layers_mₑ": 11, "hole_density_of_states_mass_mₑ": 12, "effective_density_of_valence_states_at_300_K_per_cm3": 9.9e+20, "valence_top_at": "Γ", "distance_to_the_next_valence_band_eV": 0.0}, "structure": {"cell": {"a": 9.964, "b": 13.008, "c": 4.628, "beta": 104.97}, "sites": [["Mg", "2a", 0, 0, 0], ["Mg", "4g", 0, 0.3874, 0], ["H", "8j", 0.0381, 0.2152, 0.2825], ["H", "8j", 0.1261, 0.0824, 0.6376], ["H", "8j", 0.1289, 0.3009, 0.4863], ["H", "8j", 0.1895, 0.1285, 0.9572], ["P", "4i", 0.3143, 0, 0.3849], ["O", "4i", 0.1566, 0, 0.3759], ["O", "4i", 0.3961, 0, 0.7155], ["O", "8j", 0.1005, 0.273, 0.2821], ["O", "8j", 0.0998, 0.115, 0.8089], ["O", "8j", 0.1557, 0.4012, 0.7716]], "relaxed_in": "r²SCAN+rVV10", "starting_structure": "a calculated one from the Materials Project"}, "ground_state": {"method": "r²SCAN+rVV10", "program": "dft", "energy_above_hull_meV_per_atom": 0, "magnetic_order": "none"}, "run_times": {"this_property": ["r²SCAN+rVV10 single point with band energies, 6 runs (37 atoms, 36 k-points): from 6 s (bands at 1 k-point) to 36 s (bands at 320 k-points) on 16 vCPUs (AMD EPYC), summing to 2.0 min.", "BoltzTraP2, band interpolation and Boltzmann transport (37 atoms, 6 bands, 471 irreducible k-points): 6 s on 4 vCPUs (AMD EPYC).", "Together these used 33 vCPU-minutes."]}}